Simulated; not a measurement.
{"formula": "Ca2RhCuGa", "space_group": "Imm2", "property": "surface energy and work function", "of": {"face": "(0 1 1)", "terminations": ["Ca, with Cu at 0.25 Å beneath it as cut", "Ca, with Rh at 0.24 Å beneath it as cut"]}, "method": {"name": "r²SCAN on a slab", "program": "dft", "known_error": "In our r²SCAN tests, work functions were 0.2 eV too low on average and up to 0.7 (37 faces of 16 crystals), and five elements' mean surface energies within 21% of measurement; compounds' are untested."}, "notes": ["The surface stress is rough: in our test on one face of a metal, it went from 0.8 to 1.9 N/m with the mesh and the thickness.", "The cut breaks 13.6 Ca–Ca (3.52 to 3.57 Å), 9.1 Ca–Cu (3.05 Å), 9.1 Ca–Ga (3.20 to 3.28 Å), 9.1 Ca–Rh (3.04 Å) and 4.5 Rh–Cu (2.69 Å) bonds per nm², for the two new faces together.", "The slab's two sides differ, so its energy and stress are their means, and any pair of numbers is in the order of the terminations.", "The slab is bare and stoichiometric. A learned potential (PET-OMat) chose its cut and starting positions, from which r²SCAN relaxed it, with its middle held. A reconstruction may have been missed, and no other thickness was tried."], "structure": {"cell": {"a": 4.177, "b": 9.024, "c": 5.445}, "sites": [["Ca", "4d", 0, 0.305, 0], ["Rh", "2a", 0, 0, 0.253], ["Cu", "2a", 0, 0, 0.7477], ["Ga", "2b", 0, 0.5, 0.5088]], "relaxed_in": "r²SCAN", "starting_structure": "a calculated one from the Open Quantum Materials Database", "slab": {"atoms": 15, "thickness_A": 14.0, "surface_cell": {"a": 4.18, "b": 5.67, "gamma": 68.4}}}, "values": {"mean_surface_energy_J_per_m2": 0.96, "work_function_eV": [2.88, 3.08], "mean_tensile_surface_stress_averaged_over_directions_N_per_m": 1.1, "outer_atoms_move_out_from_slab_middle_A": [{"Ca": 0.04}, {"Ca": 0.2}]}, "ground_state": {"method": "r²SCAN", "program": "dft", "energy_above_hull_meV_per_atom": 7, "magnetic_order": "none"}, "notes_on_the_results": {"notes": ["Another cut of this face gives 0.96 J/m², as the mean of its two sides."]}, "run_times": {"this_property": ["The learned potential PET-OMat, first guess at the structure, which DFT may not use (5 atoms): 8 s on 4 vCPUs (Intel Xeon).", "The learned potential PET-OMat, screening and relaxations of candidate slabs, 3 runs (at most 112 atoms): from 30 s (1 face) to 93 s (12 faces) on 16 vCPUs, summing to 2.6 min.", "r²SCAN relaxation in a fixed cell, 5 runs (cell with vacuum): from 38 s (15 atoms, 81 k-points, 4 steps) to 92 s (40 atoms, 28 k-points, 5 steps) on 16 vCPUs (Intel Xeon), summing to 4.5 min.", "r²SCAN single point, 7 runs: from 20 s (15 atoms, 169 k-points, cell with vacuum) to 89 s (40 atoms, 60 k-points, cell with vacuum) on 16 vCPUs, summing to 6.5 min.", "r²SCAN single point, 2 runs (5 atoms): 62 s (1,800 k-points) and 2.4 min (1,950 k-points) on 4 vCPUs (Intel Xeon).", "Together these used 3.9 vCPU-hours.", "These runs were for 5 cuts of its faces together."]}}